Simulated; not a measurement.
{"formula": "Ba2Pd2SbAs", "space_group": "P-6m2", "property": "Bader charges", "method": {"name": "r²SCAN+rVV10, with Bader's analysis of the density", "program": "our DFT code", "known_error": "In our tests on over 100 crystals, our DFT code's and VASP's mean charges of an element differed by 0.01 e in the median, and by about 0.3 e at most, in perchlorates, where our DFT code's match a calculation with all the electrons."}, "notes": ["Sites are numbered by element in the order of the structure's list, and are given only where an element's atoms differ by 0.05 e or more.", "A Bader charge is not an oxidation state: in a salt it's usually smaller, and in an alloy it also counts how the atoms share the space.", "Our own script averages the atoms' charges, and gives any maximum of the density on a bond between two like atoms of a non-metal or metalloid to those atoms.", "Electrons between the atoms, as in an electride, count as an atom's unless the density has a maximum there.", "The values leave out spin–orbit coupling."], "values": {"mean_charges_e": {"Ba": 1.32, "Pd": -0.63, "Sb": -0.48, "As": -0.89}, "charges_of_unlike_sites_e": {"Pd1": -0.53, "Pd2": -0.73}, "mean_basin_volumes_Å3": {"Ba": 27.3, "Pd": 25.6, "Sb": 32.9, "As": 28.3}}, "structure": {"cell": {"a": 4.47, "c": 9.648}, "sites": [["Ba", "2g", 0, 0, 0.233], ["Pd", "1c", "1/3", "2/3", 0], ["Pd", "1f", "2/3", "1/3", 0.5], ["Sb", "1d", "1/3", "2/3", 0.5], ["As", "1e", "2/3", "1/3", 0]], "relaxed_in": "r²SCAN+rVV10", "starting_structure": "a calculated one from the Open Quantum Materials Database"}, "ground_state": {"method": "r²SCAN+rVV10", "program": "our DFT code", "energy_above_hull_meV_per_atom": 14, "magnetic_order": "none"}, "run_times": {"this_property": ["Our DFT code, r²SCAN+rVV10 single point with Bader charges (6 atoms, 605 k-points): 25 s on 4 vCPUs (AMD EPYC)."]}}